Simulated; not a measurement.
{"formula": "Cu2HfIn", "space_group": "P6_3/mmc", "property": "plasma frequency and Fermi velocity", "method": {"name": "r²SCAN", "program": "The DFT code and BoltzTraP2 26.3.1", "known_error": "In our tests on 28 metals, its plasma frequencies missed the measured ones by 13% in the median and were mostly too high, most of all in the magnets Fe and FeSn, at 1.7 and 2.6 times the measured."}, "notes": ["BoltzTraP2 interpolated the bands from 336 irreducible k-points. The sums over the Fermi surface are at 300 K, without spin–orbit coupling. The plasma frequency is Drude's, unscreened. All electrons are taken to have one mean free path λ, which isn't calculated. Correlations that make electrons heavier are left out."], "structure": {"cell": {"a": 4.357, "c": 7.98}, "sites": [["Cu", "4f", "1/3", "2/3", 0.5973], ["Hf", "2c", "1/3", "2/3", 0.25], ["In", "2a", 0, 0, 0]], "relaxed_in": "r²SCAN", "starting_structure": "a calculated one from the Open Quantum Materials Database"}, "values": {"plasma_frequency_eV": 3.79, "rms_fermi_velocity_1e5_m_per_s": 5.41, "resistivity_times_mean_free_path_1e-16_ohm_m2": 19.3, "lowest_plasma_frequency_eV": 3.58, "highest_plasma_frequency_eV": 4.19, "resistivity_times_mean_free_path_along_best_axis_1e-16_ohm_m2": 14.8, "resistivity_times_mean_free_path_along_worst_axis_1e-16_ohm_m2": 22.8}, "ground_state": {"method": "r²SCAN", "program": "dft", "energy_above_hull_meV_per_atom": 0, "magnetic_order": "none"}, "notes_on_the_results": {"notes": ["The plasma frequency is 3.58 eV in the ab plane and 4.19 along c, with a root mean square of 3.79. On their own k-mesh, these sums have 0.31 states per eV and atom at the Fermi level.", "The resistivity times λ is 22.8 × 10⁻¹⁶ Ω m² in the ab plane and 14.8 along c, with a harmonic mean of 19.3."]}, "run_times": {"this_property": ["r²SCAN single point with band energies, 2 runs (8 atoms, 405 k-points): 26 s (bands at 64 k-points) and 36 s (bands at 135 k-points) on 4 vCPUs (Intel Xeon).", "r²SCAN single point with band energies, 3 runs (8 atoms, 405 k-points): from 10 s (bands at 320 k-points) to 12 s (bands at 336 k-points) on 16 vCPUs, summing to 33 s.", "BoltzTraP2, band interpolation and Boltzmann transport, 3 runs (8 atoms, 6 bands): from 5 s (135 irreducible k-points) to 8 s (64 irreducible k-points) on 4 vCPUs (Intel Xeon), summing to 19 s.", "Together these used 14 vCPU-minutes."]}}